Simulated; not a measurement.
{"formula": "Ca2Ce3PuN6", "space_group": "C2/m", "property": "band gap", "method": {"name": "HSE06, without phonons or spin–orbit coupling", "program": "dft"}, "notes": ["HSE06 exaggerates a metal's splitting of the spins, and can make a half-metal of one that really has no such gap, or no moments.", "The calculation keeps the crystal's symmetry, so it could miss a gap that needs orbitals or charges to order, or atoms to pair.", "The remaining notes are on the crystal's structure and ground state.", "r²SCAN leaves the 4f electron of trivalent Ce at the Fermi level, which can make an insulator a metal. A partly filled 4f shell has several states in r²SCAN, and a calculation can end in one that is up to 0.1 eV per atom above the lowest.", "A partly filled 5f shell has several states in r²SCAN, and a calculation can end in one that is up to 0.1 eV per atom above the lowest, with another gap and another ranking of the magnetic orders. In our tests, r²SCAN's volumes for metals with moments on plutonium ran from 6% too small to 10% too large.", "The ground state's moments on plutonium are the spins alone, without the orbital moments that spin–orbit coupling brings. The real moments on plutonium, and their order, may be quite different, and in many such metals they vanish.", "DFT can miss strong correlation in the 5f bands of plutonium, so the real states at the Fermi level may be quite different.", "r²SCAN can give a metal moments that are too large, or that the real one lacks, and can choose the wrong order."], "caution": "Some of these results are doubtful; see the notes after them.", "structure": {"cell": {"a": 6.166, "b": 10.673, "c": 6.133, "beta": 109.52}, "sites": [["Ca", "4g", 0, 0.1663, 0], ["Ce", "2c", 0, 0, 0.5], ["Ce", "4h", 0, 0.3325, 0.5], ["Pu", "2b", 0, 0.5, 0], ["N", "4i", 0.272, 0, 0.263], ["N", "8j", 0.245, 0.3426, 0.2625]], "relaxed_in": "r²SCAN", "starting_structure": "a calculated one from the Alexandria database"}, "values": {"band_gap_eV": 0.0, "gap_of_one_spin_eV": 2.07}, "ground_state": {"method": "r²SCAN", "program": "dft", "energy_above_hull_meV_per_atom": 14, "band_gap_eV": 0.0, "band_gap_with_spin_orbit_eV": 0.0, "magnetic_order": "ferromagnetic"}, "notes_on_the_results": {"notes": ["It is a half-metal in HSE06: the minority spin has a gap of 2.07 eV, with the Fermi level about 1.7 eV above the gap's lower edge.", "In r²SCAN it isn't a half-metal."], "on_the_method": {"known_error": "In our tests HSE06 and r²SCAN disagreed on which magnets are half-metals, as on Co₂MnSi and Co₂FeSi, and we have no test of one spin's gap against measurement."}}, "run_times": {"this_property": ["HSE06 single point with band energies, 2 runs (12 atoms, 100 k-points, bands at 12 k-points, spin-polarised): 20 to 21 min each on 16 vCPUs (Intel Xeon).", "PBEsol+U single point, 3 runs (12 atoms, 18 k-points, spin-polarised): 14 to 91 s each on 4 vCPUs (Intel Xeon), summing to 2.1 min.", "PBEsol+U search for the lowest filling of the orbitals (12 atoms, 18 k-points, spin-polarised, light settings): 76 s on 4 vCPUs (Intel Xeon).", "Together these used 11 vCPU-hours."]}}